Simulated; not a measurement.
{"formula": "Sc3CBr3", "space_group": "P2_1/m", "property": "band gap", "method": {"name": "HSE06, without phonons or spin–orbit coupling", "program": "dft", "known_error": "In our tests HSE06 closed several narrow gaps, of up to 0.3 eV, and an optical one of 0.75 eV. A zero can also be false where the real crystal has a lower symmetry."}, "notes": ["The calculation keeps the crystal's symmetry, so it could miss a gap that needs orbitals or charges to order, or atoms to pair."], "caution": "The crystal's structure or ground state is in some doubt; see the notes after the results.", "structure": {"cell": {"a": 7.753, "b": 3.576, "c": 10.726, "beta": 91.96}, "sites": [["Sc", "2e", 0.082, 0.25, 0.4002], ["Sc", "2e", 0.1169, 0.25, 0.8177], ["Sc", "2e", 0.7001, 0.25, 0.3823], ["C", "2e", 0.1195, 0.25, 0.6153], ["Br", "2e", 0.1317, 0.25, 0.1302], ["Br", "2e", 0.6181, 0.25, 0.6274], ["Br", "2e", 0.6297, 0.25, 0.1307]], "relaxed_in": "r²SCAN", "starting_structure": "a guess, made by putting other elements into another crystal's structure, and relaxing or resizing it with learned potentials"}, "values": {"band_gap_eV": 0.0}, "ground_state": {"method": "r²SCAN", "program": "dft", "energy_above_hull_meV_per_atom": 3, "band_gap_eV": 0.0, "magnetic_order": "none"}, "notes_on_the_results": {"notes": ["The valence and conduction bands overlap, by at least 0.08 eV.", "The remaining notes are on the crystal's structure and ground state.", "Learned potentials relaxed some other structures of this formula and put them higher, and DFT didn't calculate them, so one may still be lower."]}, "run_times": {"this_property": ["HSE06 single point with band energies (14 atoms, 48 k-points, bands at 6 k-points): 62 s on 16 vCPUs (Intel Xeon)."]}}